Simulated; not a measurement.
{"formula": "Hf2ZrPt4Sb4", "space_group": "I-42m", "property": "point defect", "of": {"defect": "Sb vacancy", "site": ["Sb", "4e", 0, 0, 0.2662]}, "method": {"name": "DD-RSH-CAM supercell at one k-point, with the atoms held where r²SCAN left them after a search in PBEsol, and corrected for its size", "program": "VASP 6.6.1, with our DFT code for the band gap and the permittivities, our DFT code for the step to the valence-band top, and pydefect 0.10.1 for the correction", "known_error": "This sort of defect wasn't checked systematically, but donors' levels deeper than 0.1 eV were 0.4 eV from measured ones on average, and anion vacancies' 0.2 eV. Any check of this hybrid's levels against measurement, here or in the notes, used r²SCAN's step from the supercell's highest filled level to the valence-band top. None was repeated with the hybrid's own step, which is used here. That step is calculated in our DFT code, and is taken to be the same in VASP."}, "notes": ["Each charge's spin was chosen at a k-point that splits degenerate levels, and in PBEsol unless another came close there, so a higher one may be the true one.", "The remaining notes are on the crystal's structure and ground state.", "The gap in r²SCAN is typically 20 to 30% too narrow, by our tests.", "With spin–orbit coupling a gap in r²SCAN is usually too narrow, so it needn't be nearer the real one than the gap without."], "caution": "Some of these results are doubtful; see the notes after them.", "structure": {"cell": {"a": 6.371, "c": 12.482}, "sites": [["Hf", "4d", 0, 0.5, 0.25], ["Zr", "2a", 0, 0, 0], ["Pt", "8i", 0.2358, 0.2358, 0.1321], ["Sb", "4c", 0, 0.5, 0], ["Sb", "4e", 0, 0, 0.2662]], "relaxed_in": "r²SCAN", "starting_structure": "a calculated one from the Open Quantum Materials Database"}, "values": {"host_band_gap_eV": 1.29, "stable_charges": null, "transition_levels": [{"charges": "+1/0", "above_valence_band_eV": 0.27, "below_conduction_band_eV": 1.01}, {"charges": "0/-1", "above_valence_band_eV": 0.49, "below_conduction_band_eV": 0.8}, {"charges": "-1/-2", "above_valence_band_eV": null, "below_conduction_band_eV": null}, {"charges": "-2/-3", "above_valence_band_eV": null, "below_conduction_band_eV": null}]}, "ground_state": {"method": "r²SCAN", "program": "our DFT code", "energy_above_hull_meV_per_atom": 0, "magnetic_order": "none"}, "notes_on_the_results": {"notes": ["Charges from +3 to −3 were calculated, in a supercell of 55 atoms whose images lie 11.8 Å apart. There, at one mean-value k-point, away from Γ, VASP relaxed 20 defect structures with PBEsol, and then, with r²SCAN, the best at each charge that the defect held. A relaxation stops, often at its first step in the second functional, once it is predicted to gain under 4 meV more in the first or 8 meV in the second, and that gain is counted. One that runs out of steps may have up to 50 meV left. The size correction (after Kumagai and Oba) uses a static permittivity of 17.8 to 18.4 by axis. Of two sites it is on the one that is lowest at a charge of +1, by 0.05 eV in PBEsol. Its other charges were started only there, and on another site its levels may differ.", "VASP then ran DD-RSH-CAM on seven of the defect's structures and on the perfect cell, with the atoms held. Those are the states that were stable in r²SCAN or might become so, and the hybrid hasn't tested any other charge. The valence-band top is the perfect cell's highest level, moved by DD-RSH-CAM's own step from its k-point to the true top, and the gap of 1.3 eV is DD-RSH-CAM's by our DFT code. These values leave out spin–orbit coupling, which narrows the ground state's gap by 0.15 eV. The step from the perfect cell's highest filled level to the valence-band top is 0.32 eV, by two DD-RSH-CAM runs in our DFT code on r²SCAN's structures: the perfect supercell at its one k-point, and the crystal's own cell on a k-mesh. Having only one k-point shifts that level, usually downwards through the exact exchange, and counting the step from it cancels that error. DD-RSH-CAM's share of exact exchange falls from 100% at short range to 6% at long range, which is the inverse of the crystal's electronic permittivity, and is half way between at 0.4 Å. Where a band edge is made of d levels whose shell isn't full, DD-RSH-CAM's gap can be far too wide: by 1 to 3 eV in the monoxides from MnO to NiO (Liu et al., 2020, J. Phys.: Condens. Matter 32, 015502). In our tests it is 0.7 eV too wide in TiO₂, whose shell is empty, and in LiCoO₂, whose cobalt has no moment, it is 6.5 eV where HSE06 gives 4.2.", "A carrier is widely spread in the hybrid. In so small a cell its exchange with itself and the size correction then make its level too deep, so that isn't settled.", "As the Fermi level rises through the gap, the defect's charge seems to go from +1 to 0, then −1, then −2, then −3. (+1/0) lies 0.27 eV above the valence-band top and 1.01 eV below the conduction-band bottom. (0/−1) lies 0.49 eV above the valence-band top and 0.80 eV below the conduction-band bottom. (−1/−2) isn't settled, and came out 1.08 eV above the valence-band top and 0.21 eV below the conduction-band bottom. (−2/−3) isn't settled, and came out 1.23 eV above the valence-band top and 0.06 eV below the conduction-band bottom.", "Counting from the valence-band top, the study from r²SCAN's energies, in HSE06's gap of 1.5 eV, has (+1/0) at 0.39 eV; (0/−1) at 0.60 eV; (−1/−2) at 1.17 eV; (−2/−3) at 1.33 eV. That puts (+1/0) 1.08 eV, (0/−1) 0.87 eV, (−1/−2) 0.30 eV and (−2/−3) 0.14 eV below HSE06's conduction-band bottom. Not all of that study's levels are settled.", "At a charge of +1, its 4 nearest Pt (at first 2.70 Å away) move by up to 0.3 Å outwards, and its 4 nearest Hf (at first 3.19 Å away) move by under 0.05 Å on average. At a charge of 0, with one unpaired electron and 49% of the atoms' spin on one Zr and four Hf, its 4 nearest Pt (at first 2.70 Å away) move about 0.05 Å outwards, and its 4 nearest Hf (at first 3.19 Å away) move by under 0.05 Å on average. At a charge of −1, its 4 nearest Pt (at first 2.70 Å away) move by under 0.05 Å on average, and its 4 nearest Hf (at first 3.19 Å away) move by under 0.05 Å on average. At a charge of −2, with one unpaired electron and 61% of the atoms' spin on four Hf, one Pt and two Zr, its 4 nearest Pt (at first 2.70 Å away) move about 0.05 Å outwards, and its 4 nearest Hf (at first 3.19 Å away) move about 0.1 Å inwards. At a charge of −3, with two unpaired electrons and 74% of the atoms' spin on four Hf, two Pt and two Zr, its 4 nearest Pt (at first 2.70 Å away) move about 0.05 Å outwards, and its 4 nearest Hf (at first 3.19 Å away) move about 0.1 Å inwards.", "At a charge of −2 and −3 a carrier has a wide orbital, which in so small a cell gains up to 0.11 eV too much by exchange with itself, so it may be bound that much less.", "This method has missed carriers that trap themselves on low-spin Co in its oxides, so it may miss one on Pt here, and a level near a band edge may in truth be deeper. That near the conduction-band bottom, and at so high a charge, (−1/−2) and (−2/−3) may not lie in the gap at all, given the error of the correction for the cell's size.", "In r²SCAN another spin lay about as low at a charge of −3. The hybrid wasn't run with that spin, so such a charge may be more stable than it seems here.", "The charge 0 is stable by only 0.11 eV, which is within this method's error, so it may not be stable at all."]}, "run_times": {"this_property": ["Our DFT code, r²SCAN DFPT permittivity and Born charges with their ground state (11 atoms, 75 k-points, further k-points of its own for the field's response): 55 s on 16 vCPUs (AMD EPYC).", "Our DFT code, RPA@r²SCAN dielectric matrix at one q-point with its ground state (11 atoms, 4 k-points, 1,057 empty bands, 150 eV screening cutoff): 47 s on 16 vCPUs (Intel Xeon).", "Our DFT code, DD-RSH-CAM single point (11 atoms, 75 k-points): 93 s on 16 vCPUs (Intel Xeon).", "Our DFT code, DD-RSH-CAM's screened stand-in single point with band energies (11 atoms, 75 k-points, bands at 5 k-points): 9.7 min on 16 vCPUs (Intel Xeon).", "Our DFT code, r²SCAN single point (11 atoms, 36 k-points): 18 s on 4 vCPUs (Intel Xeon).", "Our DFT code, HSE06 single point with band energies (11 atoms, 75 k-points, bands at 5 k-points): 4.5 min on 16 vCPUs (Intel Xeon).", "Our DFT code, r²SCAN single point with band energies (11 atoms, 75 k-points, bands at 4 k-points): 11 s on 4 vCPUs (Intel Xeon).", "Our DFT code, r²SCAN DFPT Γ-point phonons, permittivity and Born charges with their ground state (11 atoms, 75 k-points, further k-points of its own for the field's response): 86 s on 16 vCPUs (AMD EPYC).", "pydefect, finite-size charge corrections, 32 runs: 1 to 4 s each on 4 vCPUs, summing to 64 s.", "Our DFT code, DD-RSH-CAM single point of the perfect supercell for the step to the valence-band top (55 atoms, 1 k-point): 23 s on 16 vCPUs (Intel Xeon).", "Our DFT code, DD-RSH-CAM single point with band edges for the step to the valence-band top (11 atoms, 100 k-points): 61 s on 16 vCPUs (Intel Xeon).", "Its runs, timed or not, include those on the perfect crystal, and the semilocal search for the defect's structures."]}}